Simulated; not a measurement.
{"formula": "CsRb2UF8", "space_group": "I-4m2", "property": "magnetic ordering temperature, exchange couplings and magnons", "method": {"name": "r²SCAN+U (U = 1 eV on uranium) fit to collinear orders' energies, with a classical Monte Carlo", "program": "The DFT code and UppASD 6.0.2", "known_error": "Our tests had too few crystals with such spins to give its error."}, "notes": ["These values belong to the calculated collinear order, which may well not be the real one, and another order would have others.", "The couplings are from the energies of collinear orders, with the relaxed crystal held. 6 runs were made, in cells of up to 24 atoms. The k-meshes have 18 to 27 points.", "The remaining notes are on the crystal's structure and ground state.", "The ground state's moments on uranium are the spins alone, without the orbital moments that spin–orbit coupling brings. The real moments on uranium, and their order, may be quite different, or they may vanish.", "In our tests on UO₂, CeO₂ and CeF₃, the gap in r²SCAN+U was about 1 to 3 eV too narrow (against the measured gaps in Chen and Kaltsoyannis, J. Phys. Chem. C 126, 11426, 2022; Lukens et al., Chemical Science, 2023; and Itoh et al., Journal of Luminescence, 2009).", "With spin–orbit coupling a gap in r²SCAN+U is usually too narrow, so it needn't be nearer the real one than the gap without.", "r²SCAN+U can choose the wrong magnetic order, or give one to a crystal that really has none."], "caution": "The crystal's structure or ground state is in some doubt; see the notes after the results.", "structure": {"cell": {"a": 6.201, "c": 12.645}, "sites": [["Cs", "2a", 0, 0, 0], ["Rb", "2b", 0, 0, 0.5], ["Rb", "2c", 0, 0.5, 0.25], ["U", "2d", 0, 0.5, 0.75], ["F", "16j", 0.2025, 0.2921, 0.6493]], "relaxed_in": "r²SCAN+U (U = 1 eV on uranium)", "starting_structure": "a calculated one from the Alexandria database"}, "values": {"curie_temperature_K": null}, "ground_state": {"method": "r²SCAN+U", "program": "dft", "energy_above_hull_meV_per_atom": 11, "magnetic_order": "ferromagnetic", "kind_of_order_is_decided_in_this_method": false}, "notes_on_the_results": {"notes": ["Because of the f moments of U, none of the figures below is given as a value.", "They are fitted to E = −Σ J e·e over pairs of unit vectors, so a positive J favours parallel spins. There are 3 couplings, out to 8.8 Å, which take in those of longer bonds. They have as many terms as there are energies, so nothing tests the fit. The spins are U 1.0 μB, by the orders' net moments. Spin–orbit coupling is left out, and the functional describes the f moments of U badly, so what follows may be far from the truth.", "No coupling reaches 0.01 meV, so its spins are as good as free, and there are no values.", "The remaining notes are on the crystal's structure and ground state.", "The magnetic order is undecided, since the lowest states are too close to rank with confidence."]}, "run_times": {"this_property": ["r²SCAN+U single point, 2 runs (24 atoms, 25 k-points, spin-polarised): 36 to 50 s each on 16 vCPUs (Intel Xeon).", "r²SCAN+U single point, 4 runs (24 atoms, spin-polarised): from 1.7 min (18 k-points) to 2.7 min (3×3×3 k-mesh) on 4 vCPUs (Intel Xeon), summing to 8.8 min.", "Together these used 58 vCPU-minutes."]}}